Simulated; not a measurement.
{"formula": "Ca2PtSb2", "space_group": "C2/m", "property": "Mössbauer parameters", "of": {"nucleus": "121Sb"}, "method": {"name": "r²SCAN+rVV10", "program": "dft", "known_error": "In our tests its isomer shifts missed 16 measured ones by 0.5 mm/s on average, and its quadrupole couplings missed 83 measured ones of various elements, three of them Sb's, by 10% in the median."}, "notes": ["The parameters are for atoms at rest. Velocities are for the γ ray of 37.13 keV. The coupling is eQVzz, for the ground level's tabulated quadrupole moment Q of −543 mb (Stone, IAEA, INDC(NDS)-0833, 2021). A site's number counts its element's sites in the structure's order.", "The hyperfine field rests on the calculated magnetic order, leaves out its orbital and dipolar parts, and isn't given as a value. At Sb in Pd₂MnSb it was 15% too large (Phys. Rev. C 13, OSTI 7362589).", "The isomer shift is against InSb, from the density at the nucleus by a straight line that is fitted to the measured shifts of 16 sites. In our tests that line put InSb itself at +0.47 mm/s, and not at zero. How well it ranks similar crystals hasn't been tested.", "Spin–orbit coupling is left out, which can move the gradients at and beside Pt and Sb. In our tests it moved some heavy elements' by next to nothing, and Bi's in Bi₂Se₃ by over half.", "The gradients are those of the magnetic state, whose order, uneven filling of the orbitals or slight distortion can give a site a gradient or an asymmetry that the structure's symmetry forbids."], "caution": "The crystal's structure or ground state is in some doubt; see the notes after the results.", "values": {"sites": {"Sb1": {"isomer_shift_mm_per_s": 0.68, "quadrupole_coupling_mm_per_s": -10.56, "Vzz_1e21_V_per_m2": 24.1, "asymmetry": 0.2, "Vzz_axis": "along a", "contact_hyperfine_field_T": null}, "Sb2": {"isomer_shift_mm_per_s": 0.8, "quadrupole_coupling_mm_per_s": -8.99, "Vzz_1e21_V_per_m2": 20.5, "asymmetry": 0.76, "Vzz_axis": "along c", "contact_hyperfine_field_T": null}}, "mean_isomer_shift_mm_per_s": 0.74}, "structure": {"cell": {"a": 11.017, "b": 4.574, "c": 11.401, "beta": 118.4}, "sites": [["Ca", "4i", -0.0025, 0, 0.1677], ["Ca", "4i", 0.1807, 0, 0.6211], ["Pt", "4i", 0.2778, 0, 0.1595], ["Sb", "4i", 0.3462, 0, 0.9486], ["Sb", "4i", 0.4711, 0, 0.6238]], "relaxed_in": "r²SCAN+rVV10", "starting_structure": "a calculated one from the Alexandria database"}, "ground_state": {"method": "r²SCAN+rVV10", "program": "dft", "energy_above_hull_meV_per_atom": 70, "magnetic_order": "ferromagnetic", "kind_of_order_is_decided_in_this_method": false}, "notes_on_the_results": {"notes": ["At Sb1 the calculation gives a contact hyperfine field of +9.5 T, counted as positive along the crystal's net spin moment.", "At Sb2 the calculation gives a contact hyperfine field of +16.0 T, counted as positive along the crystal's net spin moment.", "By Löwdin's projections, Sb1's valence shell holds 1.60 s and 3.61 p electrons, of which the p orbital along the axis of Vzz holds 1.03 electrons, and the two across it 1.29 each on average; Sb2's valence shell holds 1.59 s and 3.93 p electrons, of which the p orbital along the axis of Vzz holds 1.14 electrons, and the two across it 1.39 each on average. These counts move charge from anions to cations, so they compare only between sites with like neighbours, and to about 0.03 electron. In our tests such counts followed large changes of a gradient, but not always those of about 10%. In a few test crystals an s electron was worth about −19 mm/s of shift, and a p electron +1.", "The remaining notes are on the crystal's structure and ground state.", "The magnetic order is undecided, since a rougher run with opposed spins, which are slight within the atomic spheres, ended near or below parallel spins and wasn't followed up. DFT often gives a metal weak moments that the real one lacks, so this one's may not be real."]}, "run_times": {"this_property": ["r²SCAN+rVV10 single point with electric field gradients, 2 runs (10 atoms, spin-polarised): 2.1 min (960 k-points) and 3.9 min (1,620 k-points) on 16 vCPUs (AMD EPYC).", "r²SCAN+rVV10 single point (10 atoms, 450 k-points, spin-polarised): 91 s on 16 vCPUs (AMD EPYC).", "Together these used 2.0 vCPU-hours."]}}